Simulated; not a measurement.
{"formula": "YCo4Sn4Ge2", "space_group": "I-42m", "property": "Bader charges", "method": {"name": "r²SCAN, with Bader's analysis of the density", "program": "our DFT code", "known_error": "In our tests on over 100 crystals, our DFT code's and VASP's mean charges of an element differed by 0.01 e in the median, and by about 0.3 e at most, in perchlorates, where our DFT code's match a calculation with all the electrons."}, "notes": ["A Bader charge is not an oxidation state: in a salt it's usually smaller, and in an alloy it also counts how the atoms share the space.", "Our own script averages the atoms' charges, and gives any maximum of the density on a bond between two like atoms of a non-metal or metalloid to those atoms.", "Electrons between the atoms, as in an electride, count as an atom's unless the density has a maximum there.", "The values leave out spin–orbit coupling.", "The remaining notes are on the crystal's structure and ground state.", "r²SCAN puts the magnetic metals Cr, Fe and Co too low in energy beside many of their compounds, so one that has been made can seem unstable, most of all where that element is among its competing phases. r²SCAN puts grey tin, the reference for Sn, about 0.1 eV per atom too far below white tin, the metal (against the real difference in Mehl et al., arXiv:2010.07168). So a metal's formation energy can be about 0.1 eV too high for each Sn atom, as our fit to measured intermetallics also finds, with a wide scatter. That changes its energy above the hull only where elemental Sn is a competing phase."], "caution": "The crystal's structure or ground state is in some doubt; see the notes after the results.", "values": {"mean_charges_e": {"Y": 1.66, "Co": -0.44, "Sn": 0.13, "Ge": -0.21}, "mean_basin_volumes_Å3": {"Y": 15.1, "Co": 13.5, "Sn": 21.5, "Ge": 18.1}}, "structure": {"cell": {"a": 6.352, "c": 9.475}, "sites": [["Y", "2a", 0, 0, 0], ["Co", "8i", 0.1805, 0.1805, 0.4307], ["Sn", "8i", 0.1771, 0.1771, 0.7055], ["Ge", "4c", 0, 0.5, 0]], "relaxed_in": "r²SCAN", "starting_structure": "a calculated one from the Open Quantum Materials Database"}, "ground_state": {"method": "r²SCAN", "program": "our DFT code", "energy_above_hull_meV_per_atom": 90, "magnetic_order": "ferromagnetic"}, "notes_on_the_results": {"notes": ["The remaining notes are on the crystal's structure and ground state.", "DFT often gives a metal weak moments that the real one lacks, so this one's may not be real."]}, "run_times": {"this_property": ["Our DFT code, r²SCAN single point with Bader charges (11 atoms, 8×8×8 k-mesh, spin-polarised): 67 s on 16 vCPUs (AMD EPYC)."]}}